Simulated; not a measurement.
{"formula": "SrNi2As2", "space_group": "I4/mmm", "property": "optical response and colour of a metal", "method": {"name": "r²SCAN", "program": "dft", "known_error": "In our tests on 21 metals, its reflectance near 633 nm missed the measured one by 4 percentage points in the median, but by 19 to 28 in copper, TiN and AuAl₂, and in an earlier test by 38 in VN."}, "notes": ["The spectrum is that of independent particles, without local fields or spin–orbit coupling. The free electrons' damping isn't calculated, but taken as 0.1 eV. The transitions between bands are smeared by 0.1 eV, and their lifetimes, which would smooth peaks and dips, are left out.", "A reflectance is a flat surface's at normal incidence, and the colour is that of its mirror reflection in daylight. They and ε are means over polarisations. The film is free-standing and has that mean ε, and the sunlight is AM1.5G. The sphere is far smaller than the wavelength, and a value for a range is a mean over photon energy. The dip is the lowest clear local minimum from 390 to 750 nm, and its place is only rough.", "The lowest plasmon is taken as the first energy at which ε₁ rises through zero with an ε₂ under 2, or under 5 if that zero is sharp. The strongest peak of energy loss can lie far higher. Over 8 eV ε₁ often grazes zero, so the plasmon can be many eV wide, and another zero could have counted. Its energy hasn't been tested against measurement."], "structure": {"cell": {"a": 4.083, "c": 10.945}, "sites": [["Sr", "2a", 0, 0, 0], ["Ni", "4d", 0, 0.5, 0.25], ["As", "4e", 0, 0, 0.3544]], "relaxed_in": "r²SCAN", "starting_structure": "a calculated one from the Materials Project"}, "values": {"unscreened_plasma_energy_of_free_electrons_eV": 4.5, "least_unscreened_plasma_energy_over_polarisations_eV": 3.23, "polarisation_of_plasmon_and_onset": "across c", "lowest_plasmon_eV": 15.6, "interband_onset_eV": null, "reflectance_percent": {"450 nm": 29, "550 nm": 41, "633 nm": 54, "650 nm": 55}, "permittivity_at_633_nm": {"ε1": -1.7, "ε2": 8.3}, "dip_in_reflectance": {"wavelength_nm": 400, "reflectance_percent": 27}, "interband_ε2": {"0.5 eV": 42, "0.75 eV": 44, "1 eV": 22, "1.25 eV": 12, "1.5 eV": 9.6, "2 eV": 7.9, "3 eV": 5.1, "5 eV": 7.1}, "plasmonic_quality_−ε1/ε2_at_633_nm": 0.2, "colour_CIELAB": {"L*": 71, "a*": 7, "b*": 16, "C*": 18}, "sunlight_absorbed_by_an_opaque_piece_percent": 43, "daylight_through_a_10_nm_film_percent": 48, "width_of_hyperbolic_range_eV": 0.0, "absorption_of_a_small_sphere_in_water_um2_per_um3": {"400 to 700 nm": 29, "700 to 1350 nm": 8.7}, "mean_interband_ε2_from_800_to_2500_nm": 26}, "ground_state": {"method": "r²SCAN", "program": "dft", "energy_above_hull_meV_per_atom": 0, "magnetic_order": "none"}, "notes_on_the_results": {"notes": ["The free electrons' plasma energy is 4.50 eV (5.0 across c and 3.2 along c). The plasmon is given for light polarised across c, where the crystal conducts best. That polarisation's ε₁ first rises through zero at 1.76 eV, but with an ε₂ of 9.8 that is too damped to count as a plasmon. The lowest zero that is sharp, or has little loss, is the plasmon at 15.60 eV.", "Up to 8 eV, the mean ε₂ of the transitions between bands has a local peak of 8.2 at 4.2 eV. For light polarised across c, the ε₂ of the transitions between bands is already over 1 at 0.3 eV, the lowest energy that is looked at, so no onset is given. A clear window, in which it stays under 1 just above the plasmon, is looked for only where the plasmon lies under 5 eV.", "At 633 nm, by axis, ε is 0.20 + 11i across c and −5.4 + 2.3i along c. Depending on the polarisation, it reflects 44% across c and 76% along c, a contrast of 32 points.", "Between 0.5 and 5 eV, a small sphere of it in water absorbs with its most prominent peak at 2.08 eV, where its cross-section for each volume is 46 μm² per μm³ and ε is −3.4 + 2.2i for the polarisation that absorbs most. The sphere's plasmon needs ε₁ near −3.5 and a small ε₂.", "From 6.93 eV to 7.67 eV, ε₁ is negative for one polarisation and positive for another, and that is the widest of several such stretches. But to count as hyperbolic it has to be larger in size than ε₂ in both, and no such range is 0.05 eV wide. Within that stretch it comes nearest at 7.36 eV, where ε is 1.0 + 7.7i across c and −0.59 + 5.5i along c."]}, "run_times": {"this_property": ["r²SCAN single point with independent-particle optics (5 atoms, 800 k-points, 43 empty bands): 3.8 min on 4 vCPUs (AMD EPYC)."]}}